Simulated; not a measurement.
{"formula": "CaSc2Te4", "space_group": "P2/m", "property": "lattice thermal conductivity", "of": {"temperature_K": 300}, "method": {"name": "the phonons' Boltzmann equation with three-phonon, four-phonon and isotope scattering, and wave-like tunnelling between branches, on forces from r²SCAN+rVV10", "program": "The DFT code, phono3py 4.13 and FourPhonon 1.3, with our own scripts for the force constants", "known_error": "In our test of r²SCAN near 300 K on 44 crystals that are bonded in three dimensions, it lay typically 13% above single crystals' measured values and 50% above polycrystals', and one in ten was off by a factor of 2."}, "notes": ["The crystal is taken as perfectly ordered, and any mixing of its elements on one kind of site, as in a solid solution, would usually lower the conductivity, and greatly if their masses differ widely.", "The conductivity is a mean over directions, for the perfect lattice as it is at 0 K, whether or not that survives to this temperature.", "The force constants were fitted to the forces in 206 randomly displaced supercells, with Born charges found by perturbation theory with r²SCAN.", "The strongest bonds set the cubic forces' share, which says little of a loosely held atom.", "The carriers' medians are weighted by the heat that each mode carries, and that of the free path needn't be the product of the other two. These medians follow whichever modes still carry the heat, so more scattering can raise them.", "The carriers' speed along a direction is only its part that way, and the figures that name no direction are of the mean.", "Branches are counted from the lowest at each wavevector.", "The phonons' mesh has 1,683 wavevectors, and a listed mode's share of the heat is that of all its equivalent wavevectors together. The modes nearest Γ also stand for the longer waves that the mesh misses, so their shares, and those of the lowest frequencies, depend on the mesh.", "Tunnelling between branches is in the conductivity, and is left out of the shares of the heat and of the medians.", "An element's sites are numbered in the order in which the structure lists them.", "Wavevectors q are in the reciprocal axes of the conventional cell.", "The values leave out spin–orbit coupling.", "The remaining notes are on the crystal's structure and ground state.", "The ground state's two gaps alone don't show whether spin–orbit coupling has inverted the bands.", "With spin–orbit coupling a gap in r²SCAN+rVV10 is usually too narrow, unless the bands are inverted, so it needn't be nearer the real one than the gap without."], "caution": "The crystal's structure or ground state is in some doubt; see the notes after the results.", "values": {"conductivity_W_per_m_K": 4.5, "conductivity_by_axis_W_per_m_K": {"a": 4.8, "b": 5.8, "c": 3.2}, "principal_conductivities_W_per_m_K": [2.8, 4.8, 5.8], "isotopically_pure_conductivity_W_per_m_K": 4.6, "conductivity_in_100_nm_grains_W_per_m_K": 3.2, "conductivity_by_axis_within_one_100_nm_grain_W_per_m_K": {"a": 3.4, "b": 4.2, "c": 2.2}, "frequency_below_which_heat_is_carried_in_100_nm_grains_cm-1": {"50%": 61, "90%": 125}, "percent_of_heat_by_the_lowest_three_branches_in_100_nm_grains": 55, "lattice_thermal_diffusivity_mm2_per_s": 3.5, "isochoric_heat_capacity_MJ_per_m3_K": 1.28, "heat_carriers": {"median_free_path_nm": 26, "median_speed_km_per_s": 1.7, "median_lifetime_ps": 17, "percent_of_heat_capacity_that_carries_half_the_heat": 4.1}, "heat_carriers_along_the_best_direction": {"median_speed_km_per_s": 1.4, "median_lifetime_ps": 16, "percent_of_heat_capacity_that_carries_half_the_heat": 2.9}, "heat_carriers_along_the_worst_direction": {"median_speed_km_per_s": 1.1, "median_lifetime_ps": 20, "percent_of_heat_capacity_that_carries_half_the_heat": 1.6}, "frequency_below_which_heat_is_carried_cm-1": {"50%": 49, "90%": 112}, "percent_of_heat_by_frequency_cm-1": {"0 to 20": 13, "20 to 40": 25, "40 to 60": 23, "60 to 80": 15, "80 to 100": 10, "100 to 120": 7, "120 to 140": 2, "140 to 160": 0, "160 to 180": 1, "over 180": 4}, "percent_of_heat_by_branch": {"1": 23, "2": 19, "3": 24, "4": 5, "5": 5, "6": 3, "7 to 21": 21}, "modes_that_carry_the_most_heat": [{"branch": 3, "at": "q = (1/11, 0, 0)", "equivalent_wavevectors": 2, "frequency_cm-1": 17, "speed_km_per_s": 3.9, "lifetime_ps": 190, "percent_of_heat": 2.5}, {"branch": 1, "at": "q = (0, 1/17, 1/9)", "equivalent_wavevectors": 4, "frequency_cm-1": 14, "speed_km_per_s": 2.0, "lifetime_ps": 180, "percent_of_heat": 1.2}, {"branch": 3, "at": "q = (0, 1/17, 0)", "equivalent_wavevectors": 2, "frequency_cm-1": 19, "speed_km_per_s": 4.0, "lifetime_ps": 73, "percent_of_heat": 1.1}, {"branch": 3, "at": "q = (0, 0, 1/9)", "equivalent_wavevectors": 2, "frequency_cm-1": 17, "speed_km_per_s": 3.2, "lifetime_ps": 100, "percent_of_heat": 1.1}, {"branch": 1, "at": "q = (1/11, 0, −1/9)", "equivalent_wavevectors": 2, "frequency_cm-1": 11, "speed_km_per_s": 1.9, "lifetime_ps": 260, "percent_of_heat": 0.9}, {"branch": 3, "at": "q = (1/11, 1/17, −1/9)", "equivalent_wavevectors": 4, "frequency_cm-1": 28, "speed_km_per_s": 3.7, "lifetime_ps": 38, "percent_of_heat": 0.8}, {"branch": 3, "at": "q = (1/11, 1/17, 0)", "equivalent_wavevectors": 4, "frequency_cm-1": 27, "speed_km_per_s": 3.9, "lifetime_ps": 34, "percent_of_heat": 0.8}, {"branch": 2, "at": "q = (1/11, 0, −1/9)", "equivalent_wavevectors": 2, "frequency_cm-1": 11, "speed_km_per_s": 1.9, "lifetime_ps": 210, "percent_of_heat": 0.8}], "heat_capacity_weighted_anharmonic_linewidth_percent_of_frequency": 1.6, "cubic_forces_at_classical_thermal_displacements_percent_of_harmonic": 19, "four_phonon_percent_of_heat_carrying_phonons_scattering": 7, "tunnelling_percent_of_conductivity": 3}, "structure": {"cell": {"a": 7.175, "b": 4.211, "c": 7.577, "beta": 107.71}, "sites": [["Ca", "1a", 0, 0, 0], ["Sc", "1f", 0, 0.5, 0.5], ["Sc", "1g", 0.5, 0, 0.5], ["Te", "2m", 0.2457, 0, 0.7289], ["Te", "2n", 0.2647, 0.5, 0.2661]], "relaxed_in": "r²SCAN+rVV10", "starting_structure": "a calculated one, made by putting other elements into a structure from the Materials Project or the Crystallography Open Database and relaxing it with the learned potential PET-OMat"}, "ground_state": {"method": "r²SCAN+rVV10", "program": "dft", "energy_above_hull_meV_per_atom": 19, "magnetic_order": "none"}, "notes_on_the_results": {"notes": ["The direction of the lowest principal value lies 9° from the normal to a and b.", "The conductivity would be 7% higher without four-phonon scattering, and 1% lower in the relaxation-time approximation.", "Our own correction for the longest sound waves, which phono3py's mesh samples poorly, gives 6% of the conductivity.", "The grains' walls are taken to scatter every phonon. The conductivity in grains includes 0.14 W/(m K) of tunnelling, which was calculated again with the walls' scattering added to the modes' widths. The values by axis within one grain include tunnelling.", "Tunnelling isn't calculated again for the mean values without four-phonon scattering and with one isotope of each element, but is held at 0.14 W/(m K).", "By the fitted force constants, the lowest optical mode at Γ is 59 cm⁻¹, with 80% of its kinetic energy on Te (46% on Te1 and 33% on Te2) and 11% on Sc; and the lowest mode of the waves that double the cell, at q = (0, 0, 1/2), is 33 cm⁻¹, moving the atoms mostly along a, with 85% of its kinetic energy on Te (50% on Te1 and 35% on Te2) and 15% on Sc (12% on Sc1). Under 40 cm⁻¹ the fit can be off by tens of cm⁻¹, and can hide a weak instability. A mode can be low because its atoms are heavy, so these shares needn't show which atom is held most loosely.", "A separate calculation of its harmonic spectrum, by frozen waves, found no imaginary mode at its own wavevectors.", "The remaining notes are on the crystal's structure and ground state.", "In r²SCAN+rVV10, a gap as narrow as this crystal's is often half the real one, or less."]}, "run_times": {"this_property": ["Drawing of randomly displaced supercells: 2 s on 4 vCPUs (AMD EPYC).", "r²SCAN+rVV10 single point, 181 runs: from 25 s (21 atoms, 3×3×3 k-mesh) to 10 min (35 atoms, 3×3×3 k-mesh) on 4 vCPUs, summing to 4.1 h.", "r²SCAN+rVV10 single point, 13 runs: from 3 s (28 atoms, 3×3×3 k-mesh) to 4 s (35 atoms, 24 k-points) on one H100 GPU, summing to 43 s.", "r²SCAN+rVV10 single point, 16 runs: from 9 s (21 atoms, 3×3×3 k-mesh) to 60 s (35 atoms, 24 k-points) on 16 vCPUs, summing to 5.7 min.", "r²SCAN DFPT permittivity and Born charges with their ground state (7 atoms, 180 k-points, further k-points of its own for the field's response): 6.1 min on 4 vCPUs (Intel Xeon 6975P-C).", "phono3py and FourPhonon, phonon Boltzmann transport with three-phonon scattering and randomly sampled four-phonon processes, after a fit of force constants to given forces (7 atoms, 1,683 three-phonon q-points): 8.1 min on 16 vCPUs (AMD EPYC).", "Together these used 20 vCPU-hours and 43 s of an H100."]}}